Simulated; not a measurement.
{"formula": "CoPt8", "space_group": "I4/mmm", "property": "surface energy and work function", "of": {"face": "(3 0 1)", "termination": "CoPt8, with CoPt8 at 2.26 Å beneath it as cut"}, "method": {"name": "r²SCAN on a slab", "program": "dft", "known_error": "In our r²SCAN tests on four faces of Fe and Ni, work functions were 0.25 to 1.0 eV too low, and Fe's mean surface energy matched measurement; other magnets' are untested."}, "notes": ["The slab was started in the crystal's magnetic order, and no other was tried at the face.", "The surface stress is rough: in our test on one face of a metal, it went from 0.8 to 1.9 N/m with the mesh and the thickness.", "The moments are sizes, for each element's outermost atoms, however deep those lie. Each is within a sphere whose radius is about 0.4 of its atom's shortest bond, so a change in that bond at the face changes the value by that alone.", "The cut breaks 35.2 Pt–Pt (2.70 to 2.84 Å) and 10.1 Co–Pt (2.73 Å) bonds per nm², for the two new faces together.", "The slab is bare and stoichiometric. A learned potential (PET-OMat) chose its cut and starting positions, from which r²SCAN relaxed it. A reconstruction may have been missed, and no other thickness was tried.", "The values leave out spin–orbit coupling.", "The remaining notes are on the crystal's structure and ground state.", "r²SCAN can give a metal moments that are too large, or that the real one lacks, and can choose the wrong order."], "values": {"surface_energy_J_per_m2": 1.73, "work_function_eV": 5.55, "tensile_surface_stress_averaged_over_directions_N_per_m": 4.3, "outer_atoms_move_out_from_slab_middle_A": {"Pt": -0.01, "Co": -0.08}, "moment_within_spheres_of_topmost_atoms_μB": {"Co": 2.38}, "their_moment_within_spheres_in_the_crystal_μB": {"Co": 2.35}}, "structure": {"cell": {"a": 8.303, "c": 3.902}, "sites": [["Co", "2a", 0, 0, 0], ["Pt", "8h", 0.3375, 0.3375, 0], ["Pt", "8i", 0.3289, 0, 0]], "relaxed_in": "r²SCAN", "starting_structure": "a calculated one from the Open Quantum Materials Database", "slab": {"atoms": 45, "thickness_A": 11.3, "surface_cell": {"a": 8.29, "b": 8.29, "gamma": 60.1}}}, "ground_state": {"method": "r²SCAN", "program": "dft", "energy_above_hull_meV_per_atom": 0, "magnetic_order": "ferromagnetic"}, "run_times": {"this_property": ["The learned potential PET-OMat, first guess at the structure, which DFT may not use (9 atoms): 7 s on 4 vCPUs (AMD EPYC).", "The learned potential PET-OMat, screening and relaxations of candidate slabs, 3 runs (at most 96 atoms): from 43 s (1 face) to 3.8 min (12 faces) on 16 vCPUs (AMD EPYC), summing to 5.3 min.", "r²SCAN relaxation in a fixed cell, 3 runs (spin-polarised, cell with vacuum): from 73 s (18 atoms, 60 k-points, 4 steps) to 1.8 min (45 atoms, 25 k-points, 4 steps) on 16 vCPUs (AMD EPYC), summing to 4.4 min.", "r²SCAN single point, 6 runs (spin-polarised): from 59 s (9 atoms, 1,421 k-points) to 3.3 min (45 atoms, 49 k-points, cell with vacuum) on 16 vCPUs, summing to 11 min.", "Together these used 5.5 vCPU-hours.", "These runs were for 3 cuts of its faces together."]}}